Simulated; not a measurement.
{"formula": "In2Te2Se", "space_group": "I4_1md", "property": "dielectric response", "method": {"name": "r²SCAN perturbation theory for the field, and r²SCAN+rVV10 finite displacements for the vibrations, at 0 K", "program": "dft", "known_error": "In our tests against measurements, in r²SCAN, electronic permittivities of main-group and closed-shell compounds were typically 4% too high (65 crystals), and static ones under 20 were 4% off (85, mostly measured at room temperature)."}, "notes": ["In our tests on crystals that have gaps under 1.5 eV and no Pb or Bi, the electronic permittivity was up to 40% off.", "The indices and the reflectance, at normal incidence, hold well below the gap and above the vibrations, and the polarisability is by Clausius and Mossotti's relation. A single permittivity is a mean over directions, and the single index and the reflectance follow from the mean electronic permittivity. The principal indices are listed lowest first, and the birefringence is their spread.", "Tensors have x along a and y in the plane of a and b, and a Born tensor is that of the atom at its site's listed position, with a row for each direction of the field.", "The listed frequencies are harmonic, at Γ and transverse, with each degenerate set given once. Stability away from Γ wasn't calculated.", "The values leave out spin–orbit coupling.", "The remaining notes are on the crystal's structure and ground state.", "The gap in r²SCAN+rVV10 is typically 20 to 30% too narrow, by our tests.", "With spin–orbit coupling a gap in r²SCAN+rVV10 is usually too narrow, so it needn't be nearer the real one than the gap without."], "caution": "Some of these results are doubtful; see the notes after them.", "values": {"static_permittivity": 8.84, "electronic_permittivity": 6.02, "ionic_permittivity": 2.82, "refractive_index": 2.45, "principal_refractive_indices": [2.388, 2.485, 2.485], "birefringence": 0.097, "reflectance_below_the_gap": 0.177, "electronic_polarisability_Å3_per_formula_unit": 29.9, "static_permittivity_tensor": [[9.29, 0, 0], [0, 9.29, 0], [0, 0, 7.93]], "electronic_permittivity_tensor": [[6.18, 0, 0], [0, 6.18, 0], [0, 0, 5.7]], "born_charges_e": [{"site": "In", "mean": 2.51, "tensor": [[1.71, 0, 0], [0, 3.42, 0.27], [0, 0.84, 2.41]]}, {"site": "Te", "mean": -1.67, "tensor": [[-1.78, 0, 0], [0, -1.46, -0.78], [0, -0.55, -1.77]]}, {"site": "Se", "mean": -1.68, "tensor": [[-3.06, 0, 0], [0, -0.71, 0], [0, 0, -1.28]]}], "infrared_active_frequencies_cm-1": [30, 37, 52, 83, 129, 137, 149, 156, 163, 223, 225], "permittivity_that_each_adds": [0.15, 0.45, 0.0, 0.23, 0.73, 0.04, 0.38, 0.41, 0.03, 0.33, 0.06], "other_optical_frequencies_cm-1": [26, 52, 52, 110, 124, 128, 149, 170, 219], "highest_polar_longitudinal_frequency_cm-1": 234}, "structure": {"cell": {"a": 7.917, "c": 12.769}, "sites": [["In", "8b", 0, 0.2413, 0], ["Te", "8b", 0, 0.2371, 0.2191], ["Se", "4a", 0, 0, 0.6315]], "relaxed_in": "r²SCAN+rVV10", "starting_structure": "a calculated one from the Alexandria database"}, "ground_state": {"method": "r²SCAN+rVV10", "program": "dft", "energy_above_hull_meV_per_atom": 83, "magnetic_order": "none"}, "notes_on_the_results": {"notes": ["The least direct gap is only 1.49 eV in r²SCAN+rVV10, whose gaps are usually too narrow, so the electronic permittivity and the figures that grow with it may be too large. In our tests r²SCAN's ε∞ was 7% above measurement in GaAs, but 29% in Cu₂O, whose band edge has d states.", "Of the 2.82 that the ions add to the mean permittivity, 0.73 comes from the vibration at 129 cm⁻¹ (kinetic energy 54% Te and 40% In), 0.45 from that at 37 cm⁻¹ (38% In, 35% Se and 27% Te) and 0.41 from that at 156 cm⁻¹ (59% Te and 40% In). The lowest vibration that adds 0.1 or more is at 30 cm⁻¹ (53% Se, 26% In and 21% Te), and adds 0.15. The polar vibrations' mean frequency, weighted by what each adds and taken over inverse squares, is 68 cm⁻¹.", "The lowest optical vibration's kinetic energy is 56% Te and 44% In, and the highest one's 64% In and 30% Se.", "In this method a strain lowers the structure's energy, so it is mechanically unstable, and these values are for it undistorted."]}, "run_times": {"this_property": ["r²SCAN+rVV10 finite-difference Γ-point phonons with their ground state (10 atoms, 75 k-points): 1.8 min on 16 vCPUs (AMD EPYC).", "r²SCAN DFPT permittivity and Born charges with their ground state (10 atoms, 75 k-points, further k-points of its own for the field's response): 55 s on 16 vCPUs (AMD EPYC).", "Together these used 43 vCPU-minutes."]}}